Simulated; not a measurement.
{"fragment": "Si(CH3)3(N(C(CH3)(NCH3))(CH3))", "formula": "SiC7H18N2", "face": "Ni(111)", "about": "Part of a network of reactions for the thermal atomic layer deposition of Ni on itself. The slab was cut from the crystal at rev-vdW-DF2's lattice (a = 3.497 Å), and is 6.1 Å thick, with its lowest 50% of atoms held. It's a magnet in rev-vdW-DF2, with up to 0.7 μB on an atom, and the learned potentials that proposed its structures take no spin. In rev-vdW-DF2's tests of this slab with Cl, CO and an adatom, a finer k-mesh than the energies' moved an energy of adsorption by up to 0.01 eV (0.8%), a wider cell (where the site was the same) by 0.007 eV (0.4%), and more held layers by 0.01 eV (0.6%), where the percentages are of those energies' mean size. r²SCAN+rVV10 makes the clean slab a stronger magnet than rev-vdW-DF2 does (0.81 μB an atom against 0.65), and can stand apart on it: counted from CH₄ and H₂, it puts a C atom 0.48 eV higher, against at most 0.13 on the pure metals without spin.", "method": "Plane-wave PAW DFT. rev-vdW-DF2 made the structures and vibrations, from starts that learned potentials proposed, and r²SCAN+rVV10, optB88-vdW and RPBE are single points on those structures. optB88-vdW is close kin to rev-vdW-DF2, so their agreement shows little, and RPBE has no dispersion, so it binds large fragments too weakly. A star marks what is adsorbed. Each fragment is alone in its cell on a clean face, where a film that grows is crowded and rough. Energies are electronic, with no zero-point energy unless they say so. The slab is Ni100, with its lowest 50 atoms held, in a cell of 1.32 nm² by 25 Å, with a dipole correction. Its k-mesh is 2×2 shifted for structures and 2×2 shifted for energies, which are extrapolated from a Gaussian smearing of 0.2 eV. Each energy had a search for lower electronic states. rev-vdW-DF2's also tested for a magnet, and the other methods have spin only where it found one. Free molecules and solids were relaxed in rev-vdW-DF2 too, in cells and meshes of their own, and each method has one cutoff for them and the slab. Atoms count as bonded within 1.22 times the sum of their covalent radii plus 0.1 Å, and hollows of different stacking aren't told apart. Wavenumbers are with the slab held still, so by the reduced mass the stretch of a bond to one of its atoms is too low, by up to about half where that atom is much the lighter.", "search": "The learned potential PET-MAD relaxed 112 starts, which were made by bringing the free molecule down onto the face, so a form that lies behind a barrier isn't among them. It then tried 96 changes to the lowest. Another learned potential relaxed 144 more starts. DFT relaxed 4 of the proposed structures.", "known_errors": ["Against 9 binding energies of H, O and small molecules on Ru, Rh and Ir, derived from measurements, the mean absolute error was 0.33 eV (29% of the mean size) in rev-vdW-DF2, 0.49 (43%) in r²SCAN+rVV10, 0.33 (29%) in optB88-vdW and 0.29 (25%) in RPBE. In rev-vdW-DF2, all of them were too strong. RPBE's error is mostly that of NH₃ and two alkanes, which it binds too weakly or not at all. In rev-vdW-DF2, 7 differences between them of over 0.2 eV (0.61 on average) were 25% off, and 100% had the right sign. So rev-vdW-DF2 missed our pass mark (0.2 eV and 25%, with differences under 50% off and 85% right in sign). Trends between faces are barely tested. No measured case had a halogen, a precursor or a large ligand, or was on Mo or a compound.", "A random 75 early fragments were searched again, about three times as hard and from another seed. In rev-vdW-DF2 that found a state over 0.1 eV lower (3% of a mean formation energy) in 6 of them, by at most 0.8 eV. The larger ones among them had had about 50 to 65 starts on PET-MAD, where later ones have 112."], "adsorption_energy_eV": {"reaction": "Si(CH3)3(N(C(CH3)(NCH3))(CH3))(g) → Si(CH3)3(N(C(CH3)(NCH3))(CH3))*", "rev-vdW-DF2": -1.49, "r²SCAN+rVV10": -1.87, "optB88-vdW": -1.55, "RPBE": 1.08, "range": "2.95 eV, 197% of their mean size (0.38 eV without RPBE)", "signs": "differ, but only by RPBE's"}, "formation_energy_eV": {"reaction": "7 CH4(g) + 2 NH3(g) + SiH4(g) → Si(CH3)3(N(C(CH3)(NCH3))(CH3))* + 10 H2(g)", "rev-vdW-DF2": 3.46, "r²SCAN+rVV10": 3.71, "optB88-vdW": 3.27, "RPBE": 7.49, "range": "4.22 eV, 94% of their mean size (0.44 eV without RPBE)", "signs": "agree"}, "desorption": {"about": "Whole, by detailed balance with an ideal gas, assuming that every collision sticks with no barrier, on 15 sites a nm². It may react sooner. The adsorbate's atoms vibrate harmonically on a rigid slab, with imaginary modes and those under 50 cm⁻¹ raised to that, which understates the entropy of what is loosely bound.", "°C": [200, 300, 400], "rev-vdW-DF2_zero_point_change_on_adsorbing_eV": 0.01, "free_energy_of_adsorption_at_10_Pa_eV": {"rev-vdW-DF2": [0.22, 0.57, 0.93], "r²SCAN+rVV10": [-0.17, 0.19, 0.54], "optB88-vdW": [0.15, 0.51, 0.86]}, "log10_rate_constant_per_s": {"rev-vdW-DF2": [6.1, 8.8, 10.7], "r²SCAN+rVV10": [2.0, 5.4, 7.8], "optB88-vdW": [5.4, 8.2, 10.2], "range": [4.1, 3.4, 2.9]}, "unbound_at_this_structure_or_too_weakly_bound_for_a_rate_in": ["RPBE"]}, "in_rev-vdW-DF2": {"bonded": "N to 2 Ni; C to 1 Ni; N to 1 Ni", "bonds_to_the_slab_Å": {"N5–Ni(s)": [1.93, 2.02], "C6–Ni(s)": [1.96], "N11–Ni(s)": [2.13]}, "own_bonds_Å": {"C1–N5": 1.48, "N5–C6": 1.43, "C6–C7": 1.52, "C6–N11": 1.5, "N11–C12": 1.49, "N11–Si16": 1.86, "Si16–C17": 1.87, "Si16–C21": 1.87, "Si16–C25": 1.89}, "bader_charge_e": -0.33, "bader_charges_e": {"C1": 0.3, "N5": -0.99, "C6": 0.5, "C7": 0.01, "N11": -1.27, "C12": 0.26, "Si16": 2.81, "C17": -0.74, "C21": -0.76, "C25": -0.7}, "work_function_eV": {"clean": 5.34, "with_it": 4.02}, "d_band_centre_of_the_bonded_atoms_when_clean_eV": -1.46, "moment_of_the_cell_μB": {"clean": 64.57, "with_it": 63.4}, "largest_move_of_a_slab_atom_Å": 0.21, "wavenumbers_cm-1": "64 65 90 102 124 137 146 158 164 183 192 211 216 224 243 254 272 280 283 311 333 340 365 393 476 498 551 627 635 666 671 683 723 746 750 815 829 833 846 965 992 1006 1040 1062 1080 1109 1116 1178 1237 1240 1250 1343 1369 1371 1380 1384 1388 1397 1403 1408 1411 1415 1424 1428 1435 1450 2788 2862 2889 2908 2911 2936 2944 2947 2975 2976 2982 2991 3008 3015 3030 3032 3036 3038", "poses_and_their_eV_above_it_on_the_structures_mesh": [["N to 2 Ni; C to 1 Ni; N to 1 Ni", 0.0], ["N to 2 Ni; C to 1 Ni; N to 1 Ni", 0.08], ["N to 1 Ni (×2)", 0.14]], "structure_Å": "C1 0.00 0.00 2.70; H2 -0.93 -0.47 2.34; H3 0.68 -0.80 3.02; H4 -0.24 0.63 3.57; N5 0.58 0.81 1.61; C6 1.72 1.62 1.92; C7 2.71 0.99 2.90; H8 3.70 1.46 2.85; H9 2.84 -0.07 2.64; H10 2.35 1.05 3.94; N11 1.41 3.06 2.20; C12 2.63 3.79 2.66; H13 3.50 3.51 2.03; H14 2.89 3.54 3.70; H15 2.47 4.87 2.57; Si16 0.07 3.56 3.39; C17 0.10 5.43 3.48; H18 0.14 5.89 2.47; H19 -0.84 5.76 3.94; H20 0.93 5.83 4.07; C21 -1.67 3.02 3.01; H22 -2.26 3.17 3.93; H23 -2.13 3.66 2.23; H24 -1.80 1.97 2.70; C25 0.53 2.91 5.11; H26 -0.19 3.35 5.82; H27 0.45 1.81 5.21; H28 1.53 3.21 5.43; Ni(s) 1.03 -0.47 0.12; Ni(s) -0.30 1.58 0.07; Ni(s) 2.34 1.61 0.06; Ni(s) 1.04 3.71 0.21"}, "run_times": ["a search for a fragment's poses with the learned potential PET-MAD (128 atoms): 3,317 s on 16 vCPUs (Intel Xeon).", "relaxations with a learned potential, and not DFT (128 atoms): 45 s on one shared H100.", "rev-vdW-DF2 relaxation of a slab, 5 runs (100 to 128 atoms): 535 to 1,231 s each on 16 vCPUs (AMD EPYC, Intel Xeon).", "rev-vdW-DF2 single point on a slab, with a search for lower electronic states, 3 runs (100 to 128 atoms): 339 to 577 s each on 16 vCPUs (AMD EPYC, Intel Xeon).", "r²SCAN+rVV10 single point on a slab, with a search for lower electronic states, 2 runs (100 to 128 atoms): 732 to 1,888 s each on 16 vCPUs (Intel Xeon).", "optB88-vdW single point on a slab, with a search for lower electronic states, 2 runs (100 to 128 atoms): 481 to 526 s each on 16 vCPUs (AMD EPYC, Intel Xeon).", "RPBE single point on a slab, with a search for lower electronic states, 2 runs (100 to 128 atoms): 389 to 466 s each on 16 vCPUs (Intel Xeon).", "rev-vdW-DF2 force constants of an adsorbate by finite differences in the DFT code, 5 runs (128 atoms): 1,506 to 3,366 s each on 16 vCPUs (AMD EPYC, Intel Xeon)."]}